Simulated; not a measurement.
{"formula": "BiFeIO6", "space_group": "P-31c", "property": "refractive index and optical absorption", "method": {"name": "r²SCAN by independent particles, moved to HSE06's gap, without excitons, local fields, phonons or spin–orbit coupling", "program": "dft", "known_error": "We have no test on magnets, and in our tests on 54 other crystals with direct gaps over 1.2 eV, it missed the refractive index measured below the gap by 3% on average."}, "notes": ["In a magnet one shift for all transitions is crude, and those within an ion's own shell, which colour many such crystals, are missing. If p, d or f levels of Bi and I form a band edge, spin–orbit coupling mixes them, which can brighten a weak or forbidden transition, though not one that parity forbids.", "Spin–orbit coupling, which is left out, narrows the band gap by an estimated 0.19 eV, and may move the onsets by as much.", "The onsets share the error of HSE06's gap. In our tests on 44 magnetic insulators of 3d metals, HSE06 missed the measured gap, mostly an edge of absorption, by 0.7 eV on average, and was usually too wide.", "The remaining notes are on the crystal's structure and ground state.", "With spin–orbit coupling a gap in r²SCAN is usually too narrow, so it needn't be nearer the real one than the gap without.", "r²SCAN can choose the wrong magnetic order, or give one to a crystal that really has none."], "caution": "Some of these results are doubtful; see the notes after them.", "values": {"refractive_index_at_long_wavelengths": 2.82, "electronic_permittivity": 7.98, "refractive_index_at_589_nm": 1.51, "refractive_index_at_589_nm_by_polarisation": {"across c": 1.07, "along c": 2.38}, "birefringence_at_long_wavelengths": 0.466, "birefringence_at_589_nm": 1.317, "abbe_number": null, "onset_of_direct_absorption_at_1_per_μm_eV": 1.4, "onset_above_band_gap_eV": 0.19, "onset_of_direct_absorption_at_10_per_μm_eV": 1.45, "direct_absorption_at_589_nm_per_μm": 14, "efficiency_of_an_ideal_solar_cell_0.5_μm_thick_by_direct_absorption_percent": 27.5}, "structure": {"cell": {"a": 5.285, "c": 9.913}, "sites": [["Bi", "2b", 0, 0, 0], ["Fe", "2c", "1/3", "2/3", 0.25], ["I", "2d", "2/3", "1/3", 0.25], ["O", "12i", 0.0075, 0.3698, 0.6409]], "relaxed_in": "r²SCAN", "starting_structure": "a calculated one from the Alexandria database"}, "ground_state": {"method": "r²SCAN", "program": "dft", "energy_above_hull_meV_per_atom": 104, "magnetic_order": "antiferromagnetic"}, "notes_on_the_results": {"notes": ["Every transition is moved up by 0.66 eV, which makes the least direct gap 1.40 eV, as in HSE06. The band gap in HSE06 is 1.21 eV, and without phonons nothing is absorbed between the two.", "The transition across r²SCAN's least direct gap, at M, is forbidden or nearly so: its Kane energy 2|p|²/m is under 0.01 eV. No transition at that point up to 3.0 eV higher has a mean Kane energy of 1 eV. But absorption is strong just above that gap, so the transition across the least direct gap doesn't describe the edge.", "Up to 8 eV, the mean ε₂, smoothed by 0.1 eV, has 6 peaks, of which the lowest in energy and the most prominent are 17 at 1.8 eV, 4.5 at 4.2 eV, 5.9 at 6.1 eV and 6.1 at 7.5 eV.", "Light of 589 nm lies above the direct gap, so the index there is the real part of a complex one, which we haven't tested and which can change fast with the wavelength. The mean index rises by 0.4631 from 656 to 486 nm, for an Abbe number of 1.1, which doesn't count, since the crystal absorbs at or near those wavelengths.", "The mean indices, the absorption, its onsets and the efficiency are from n and k averaged over the three principal polarisations, whose permittivities are the eigenvalues of the complex tensor. The electronic permittivity is the mean of those eigenvalues in the static limit, and so needn't be the mean index squared. At 589 nm the three polarisations have indices of 1.07, 1.07 and 2.38, and coefficients 4πk/λ of 20, 20 and 1.7 per μm. Where the polarisations differ much, a real film or powder can be far from their mean, depending on its grains' size and orientation.", "Sunlight (AM1.5G) offers 39.4 mA/cm² above the band gap of 1.21 eV, of which a film 500 nm thick on a mirror, with no reflection at its front, absorbs 32.7 by direct transitions. With only the radiative loss of a perfect absorber with that gap, a film's efficiency would be 27.5%.", "The remaining notes are on the crystal's structure and ground state.", "Without a U, the gap in r²SCAN of a compound with moments on an open d shell can be several times too narrow."]}, "run_times": {"this_property": ["HSE06 single point with band energies (18 atoms, 48 k-points, bands at 5 k-points, spin-polarised): 2.1 min on 16 vCPUs (Intel Xeon).", "r²SCAN single point with independent-particle optics (18 atoms, 196 k-points, 147 bands, k·p interpolation between the k-points, spin-polarised): 78 s on 16 vCPUs (Intel Xeon).", "r²SCAN single point with independent-particle optics (18 atoms, 196 k-points, 1 k-point for the optics, 34 empty bands, spin-polarised): 23 s on 16 vCPUs (AMD EPYC).", "Together these used 61 vCPU-minutes."]}}